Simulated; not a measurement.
{"material": "amorphous SiO₂/largely crystalline HfO₂ with an oxide layer of 50% Ba and 50% Nd", "family": "dipole layers between amorphous silica and largely crystalline hafnia", "design": {"dopant": "Ba", "codopant": "Nd", "share": 50}, "added_cations_1e14_per_cm2": {"Ba": 3.63, "Nd": 3.63}, "method": "Learned potentials made this structure. NEP89 quenched the two films, and PET-MAD relaxed them, and then, with every mass set to 25 u, melted the middle of the stack at 5000 K, held it at 3200 K for 4.5 ps, cooled it to 1400 K in 9 ps and then to 100 K, and relaxed it. r²SCAN in our DFT code at 500 eV (PAW, Γ point, dipole correction) then relaxed it for up to 12 steps, towards 0.12 eV/Å. Atoms tagged 0 stayed where the potentials put them, and those tagged 2 moved as one body. The undoped stacks' and crystalline oxides' values were calculated beforehand in our DFT code, with the same PAW files. A threshold shift is the vacuum step of a blank, which is the same stack with a layer of HfO₂, less this stack's. The learned potential is poor for open 4f shells, so it melted La in place of Nd, and only the DFT relaxation tells the two apart. There Nd is trivalent, with its 4f electrons held in the core, so their levels are left out of the gap.", "check_against_measurements": "This method missed its check: for six elements, differences between mean shifts were 0.32 V off, where 0.25 was allowed and predicting no change gives 0.44. That supports a large change's direction, and not its size. The other quantities are unchecked. No measured shift was compared for Ba. No measured shift was compared for Nd.", "limits": "There is no silicon channel, gate metal or fixed charge, and the layer was put at the interface by hand. The potentials have no explicit long-range electrostatics. PET-MAD's energies favour large dipoles more than r²SCAN's do, so it probably exaggerates differences between layers. The slab's free faces can set its gap. The melt's height is fixed by an assumed volume for each oxide, which the added thickness mostly repeats.", "note": "This is one small glass. Its step scatters from glass to glass by 0.6 to 1.2 V, depending on the layer, so only the mean of many is a prediction. A state's shares are as our DFT code divides it among the atoms, and another division would give other shares.", "caution": "Some of these results are doubtful; see the notes after them.", "zero_of_the_shifts": "The blank only adds HfO₂ to HfO₂, which should shift nothing, yet its vacuum step lies 0.26 ± 0.05 V from that of the stack with no layer, for an unknown cause. So the zero of these shifts is unsure by about that much, and those from the blank were mostly more negative than the measured ones.", "threshold_shift_of_all_cells_V": {"mean": -1.04, "standard_error": 0.076, "cells": 128, "mean_from_the_stack_with_no_layer": -0.775}, "r2SCAN": {"vacuum_step_hafnia_less_silica_eV": -1.617, "slab_gap_eV": 3.717, "highest_filled_state_shares": {"O": 0.96, "Si": 0.03, "Hf": 0.0, "Nd": 0.0, "Ba": 0.01}, "lowest_empty_state_shares": {"O": 0.39, "Si": 0.0, "Hf": 0.61, "Nd": 0.0, "Ba": 0.0}, "threshold_shift_V": 0.618, "largest_force_left_eV_per_angstrom": 0.105, "dopants": {"Ba": {"effective_coordination_number": 6.2, "oxygen_bond_angstrom": 2.782, "share_of_its_oxygens_on_Si": 0.77, "share_of_its_oxygens_on_Hf": 0.36}, "Nd": {"effective_coordination_number": 5.34, "oxygen_bond_angstrom": 2.363, "share_of_its_oxygens_on_Si": 0.39, "share_of_its_oxygens_on_Hf": 0.74}}, "Si_O_Si_bridges": 40, "oxygens_on_one_Si": 16, "O_O_bonds": 0}, "structure_from_the_learned_potentials": {"cell_angstrom": [10.5, 10.5, 30.0], "elements": "O O Si Si Si Si O Si O O O Si O O O O O O O O Si Si Si Si O O O O O O O Si O O O O O O Si O Si O O O Si Si Si Si O O Si Si Si O O O Si O O O O O O Si Si Si O O O O O O Hf O O O Hf O Hf O O Hf Hf O Hf O O O O Hf O Hf Hf O O O O O O O O O O O O O O O O Hf O O Hf Hf O Hf O O O O Hf Hf Hf O Hf Hf Hf Hf O O O O O O Hf O O O O Hf Hf O O Hf O Nd Nd O Ba O O O O Ba O Nd Nd O Ba O O Ba", "tags": "010000111110011101010010010000100010011011011011111011111011000100110000112111222221222122211122112221212111111212222112121212211211222112112121111111111111111111", "positions_angstrom": [[1.488, 1.186, 7.128], [7.622, 9.304, 14.87], [5.208, 3.607, 6.472], [2.001, 6.512, 8.693], [0.108, 1.765, 7.823], [2.524, 10.424, 6.902], [6.9, 10.179, 11.094], [2.919, 4.209, 15.457], [6.154, 2.618, 15.692], [0.272, 0.56, 11.768], [8.985, 7.253, 15.229], [10.142, 4.735, 8.123], [2.964, 9.984, 8.421], [0.584, 5.796, 11.559], [3.95, 1.052, 10.572], [8.143, 7.783, 12.781], [0.076, 7.246, 5.329], [6.292, 9.802, 16.991], [6.92, 10.474, 6.341], [4.341, 0.541, 15.79], [5.449, 0.636, 6.675], [6.545, 5.991, 6.614], [4.586, 5.539, 11.752], [3.738, 6.014, 6.337], [5.057, 3.62, 8.089], [8.483, 5.475, 11.758], [7.717, 6.801, 5.858], [5.443, 2.107, 5.996], [2.614, 6.814, 5.505], [1.752, 9.341, 5.971], [2.205, 7.25, 10.07], [5.653, 4.68, 9.152], [9.348, 0.839, 7.314], [1.266, 7.563, 7.697], [5.116, 9.186, 9.701], [9.539, 5.99, 7.302], [3.376, 6.123, 7.922], [3.229, 6.437, 12.225], [9.848, 4.79, 11.093], [9.103, 8.836, 6.444], [0.833, 9.83, 12.773], [0.23, 1.724, 9.442], [10.342, 3.314, 7.342], [10.071, 9.397, 13.751], [8.772, 8.476, 14.099], [9.23, 7.217, 6.258], [4.924, 1.854, 14.977], [4.822, 9.608, 16.276], [4.526, 5.41, 10.135], [9.368, 4.597, 9.552], [10.023, 1.772, 10.924], [4.172, 0.146, 9.3], [1.776, 6.92, 11.581], [6.58, 3.882, 10.154], [8.472, 1.787, 10.997], [1.256, 8.339, 12.151], [7.504, 6.818, 11.658], [7.96, 9.428, 8.538], [10.45, 3.307, 11.568], [7.322, 7.65, 10.298], [6.523, 4.466, 6.046], [3.907, 4.44, 5.91], [3.986, 0.092, 6.155], [6.827, 9.192, 9.839], [1.427, 7.761, 6.08], [8.323, 10.082, 7.112], [5.966, 6.433, 12.202], [4.688, 4.16, 12.535], [5.176, 6.732, 6.147], [1.083, 5.178, 8.733], [6.45, 5.825, 8.265], [5.37, 0.556, 8.294], [7.622, 1.806, 20.528], [7.755, 2.965, 18.745], [7.59, 4.242, 22.849], [2.332, 8.076, 20.616], [9.3, 9.518, 19.271], [9.386, 5.589, 20.963], [7.591, 8.023, 24.228], [0.596, 6.776, 22.646], [4.091, 4.247, 22.858], [5.841, 5.358, 23.132], [4.089, 8.025, 24.234], [4.084, 8.908, 17.574], [5.841, 0.114, 23.14], [0.591, 4.246, 22.858], [9.34, 1.477, 24.62], [5.202, 1.386, 13.458], [2.34, 1.481, 24.628], [4.09, 2.777, 24.252], [5.841, 1.479, 24.618], [0.548, 7.007, 20.461], [7.719, 6.826, 20.486], [0.868, 3.184, 19.367], [2.341, 9.174, 24.665], [2.34, 3.926, 24.671], [9.306, 2.904, 20.744], [7.64, 0.398, 19.061], [9.337, 3.922, 24.67], [0.593, 9.5, 22.848], [4.083, 1.528, 22.665], [5.034, 8.436, 20.209], [2.339, 6.731, 24.611], [4.368, 0.643, 18.924], [7.589, 1.524, 22.663], [0.509, 5.72, 18.81], [6.24, 6.693, 16.708], [5.842, 5.821, 20.864], [0.428, 8.34, 18.935], [5.882, 9.817, 19.146], [9.105, 9.394, 17.256], [4.079, 6.776, 22.648], [9.415, 4.235, 19.08], [0.592, 8.024, 24.233], [5.843, 9.17, 24.66], [2.341, 0.12, 23.146], [7.591, 9.496, 22.842], [9.29, 8.11, 20.799], [7.442, 8.276, 18.969], [4.089, 9.501, 22.848], [4.027, 6.932, 16.664], [0.59, 2.777, 24.252], [4.272, 1.752, 20.572], [9.342, 6.727, 24.6], [0.424, 1.638, 20.563], [9.341, 5.357, 23.132], [2.34, 5.364, 23.137], [3.975, 6.872, 20.57], [5.901, 0.375, 21.003], [5.844, 3.923, 24.671], [2.123, 7.095, 16.466], [2.344, 0.777, 20.893], [5.839, 6.73, 24.598], [0.592, 1.529, 22.665], [7.59, 2.775, 24.248], [2.289, 5.506, 20.902], [9.321, 0.337, 21.035], [9.339, 9.167, 24.658], [3.878, 6.07, 18.63], [7.636, 8.226, 16.658], [9.342, 0.114, 23.141], [5.955, 2.93, 20.651], [7.589, 6.77, 22.644], [2.252, 4.544, 18.969], [0.266, 0.5, 18.924], [0.33, 5.776, 16.156], [2.268, 9.697, 18.919], [3.561, 2.786, 14.992], [8.389, 1.431, 16.673], [4.657, 8.419, 15.203], [3.73, 3.344, 19.501], [2.37, 4.2, 16.997], [2.17, 10.448, 13.358], [4.571, 9.364, 12.665], [4.165, 5.28, 15.471], [6.292, 1.992, 11.319], [5.904, 4.347, 18.752], [7.872, 5.602, 18.927], [6.563, 5.043, 14.63], [1.658, 4.545, 14.535], [9.604, 4.053, 17.079], [2.507, 2.481, 12.544]]}, "structure_after_r2SCAN": {"cell_angstrom": [10.5, 10.5, 30.0], "elements": "O O Si Si Si Si O Si O O O Si O O O O O O O O Si Si Si Si O O O O O O O Si O O O O O O Si O Si O O O Si Si Si Si O O Si Si Si O O O Si O O O O O O Si Si Si O O O O O O Hf O O O Hf O Hf O O Hf Hf O Hf O O O O Hf O Hf Hf O O O O O O O O O O O O O O O O Hf O O Hf Hf O Hf O O O O Hf Hf Hf O Hf Hf Hf Hf O O O O O O Hf O O O O Hf Hf O O Hf O Nd Nd O Ba O O O O Ba O Nd Nd O Ba O O Ba", "tags": "010000111110011101010010010000100010011011011011111011111011000100110000112111222221222122211122112221212111111212222112121212211211222112112121111111111111111111", "positions_angstrom": [[1.488, 1.186, 7.128], [7.762, 9.412, 14.756], [5.208, 3.607, 6.472], [2.001, 6.512, 8.693], [0.108, 1.765, 7.823], [2.524, 10.424, 6.902], [6.923, 10.281, 11.014], [3.12, 4.481, 15.406], [6.323, 2.806, 15.527], [0.445, 0.655, 11.734], [9.238, 7.427, 15.204], [10.142, 4.735, 8.123], [2.964, 9.984, 8.421], [0.594, 5.922, 11.549], [4.001, 1.064, 10.58], [8.23, 7.769, 12.78], [0.076, 7.246, 5.329], [6.565, 10.081, 16.919], [6.92, 10.474, 6.341], [4.479, 0.81, 15.936], [5.449, 0.636, 6.675], [6.545, 5.991, 6.614], [4.656, 5.55, 11.757], [3.738, 6.014, 6.337], [5.057, 3.62, 8.089], [8.516, 5.491, 11.748], [7.717, 6.801, 5.858], [5.443, 2.107, 5.996], [2.614, 6.814, 5.505], [1.752, 9.341, 5.971], [2.244, 7.259, 10.053], [5.653, 4.68, 9.152], [9.348, 0.839, 7.314], [1.266, 7.563, 7.697], [5.119, 9.191, 9.709], [9.539, 5.99, 7.302], [3.376, 6.123, 7.922], [3.294, 6.441, 12.215], [9.905, 4.857, 11.083], [9.103, 8.836, 6.444], [0.979, 9.921, 12.736], [0.101, 1.751, 9.447], [10.342, 3.314, 7.342], [10.178, 9.465, 13.612], [8.902, 8.561, 14.016], [9.23, 7.217, 6.258], [5.026, 2.038, 14.956], [5.056, 9.874, 16.332], [4.57, 5.443, 10.14], [9.381, 4.631, 9.559], [10.068, 1.852, 10.997], [4.172, 0.146, 9.3], [1.86, 6.968, 11.577], [6.577, 3.834, 10.124], [8.562, 1.897, 11.406], [1.481, 8.435, 12.146], [7.548, 6.842, 11.65], [7.96, 9.428, 8.538], [10.58, 3.402, 11.533], [7.337, 7.702, 10.318], [6.523, 4.466, 6.046], [3.907, 4.44, 5.91], [3.986, 0.092, 6.155], [6.826, 9.223, 9.82], [1.427, 7.761, 6.08], [8.323, 10.082, 7.112], [6.023, 6.453, 12.214], [4.77, 4.15, 12.496], [5.176, 6.732, 6.147], [1.083, 5.178, 8.733], [6.45, 5.825, 8.265], [5.37, 0.556, 8.294], [7.869, 2.071, 20.43], [7.982, 3.257, 18.682], [7.846, 4.529, 22.744], [2.746, 8.444, 20.373], [9.574, 9.827, 19.115], [9.659, 5.92, 20.868], [7.846, 8.31, 24.123], [0.851, 7.064, 22.542], [4.346, 4.535, 22.754], [6.097, 5.646, 23.027], [4.344, 8.313, 24.129], [4.464, 9.094, 17.696], [6.096, 0.402, 23.036], [0.846, 4.534, 22.753], [9.596, 1.764, 24.516], [5.184, 1.439, 13.46], [2.595, 1.769, 24.523], [4.346, 3.065, 24.147], [6.096, 1.766, 24.513], [0.788, 7.326, 20.364], [7.861, 7.216, 20.39], [1.113, 3.542, 19.358], [2.596, 9.462, 24.56], [2.596, 4.214, 24.566], [9.535, 3.191, 20.664], [7.853, 0.659, 18.965], [9.592, 4.21, 24.565], [0.849, 9.788, 22.743], [4.338, 1.816, 22.56], [5.871, 8.446, 20.342], [2.595, 7.019, 24.507], [4.61, 0.805, 18.886], [7.845, 1.812, 22.558], [0.766, 6.047, 18.732], [6.493, 6.947, 16.608], [6.072, 5.946, 20.847], [0.704, 8.667, 18.861], [6.174, 10.01, 19.117], [9.382, 9.734, 17.09], [4.334, 7.064, 22.543], [9.623, 4.568, 19.039], [0.848, 8.312, 24.128], [6.098, 9.457, 24.555], [2.596, 0.407, 23.041], [7.846, 9.784, 22.737], [9.511, 8.417, 20.664], [7.795, 8.57, 18.751], [4.344, 9.789, 22.744], [4.304, 7.158, 16.62], [0.846, 3.064, 24.148], [4.493, 1.979, 20.472], [9.597, 7.014, 24.495], [0.668, 1.94, 20.455], [9.596, 5.645, 23.027], [2.596, 5.652, 23.032], [4.301, 7.209, 20.48], [6.14, 0.604, 20.916], [6.099, 4.211, 24.566], [2.407, 7.41, 16.544], [2.568, 1.019, 20.765], [6.094, 7.017, 24.494], [0.848, 1.816, 22.561], [7.846, 3.062, 24.144], [2.588, 5.861, 20.816], [9.582, 0.626, 20.915], [9.595, 9.455, 24.553], [4.24, 6.297, 18.594], [7.9, 8.481, 16.6], [9.598, 0.401, 23.036], [6.175, 3.135, 20.608], [7.844, 7.058, 22.54], [2.517, 4.857, 18.926], [0.512, 0.85, 18.778], [0.604, 6.087, 16.152], [2.489, 10.052, 18.731], [3.682, 3.006, 14.996], [8.593, 1.752, 16.588], [4.797, 8.723, 15.24], [3.947, 3.568, 19.406], [2.595, 4.53, 16.956], [2.265, 10.55, 13.411], [4.573, 9.409, 12.659], [4.388, 5.526, 15.378], [6.334, 2.011, 11.387], [6.12, 4.63, 18.88], [8.058, 5.919, 18.908], [6.853, 5.231, 14.659], [1.827, 4.859, 14.539], [9.818, 4.406, 17.039], [2.618, 2.544, 12.544]]}, "notes_on_the_results": {"known_limit": "Where our DFT code holds a lanthanide's 4f shell in the core, it uses pslibrary's PAW files with an added f projector. That projector was set by agreement with VASP, so a repeat in VASP isn't wholly independent. "}, "run_times": ["melt and quench of 2 cells with the learned potential PET-MAD, 64 runs (162 atoms): 2,136 to 4,537 s each on 4 vCPUs (AMD EPYC, Intel Xeon).", "r²SCAN relaxation in our DFT code, 128 runs (162 atoms): 134 to 1,223 s each on 16 vCPUs (AMD EPYC, Intel Xeon).", "HSE06 single point in our DFT code, 4 runs (162 atoms): 414 to 756 s each on 16 vCPUs (AMD EPYC, Intel Xeon)."]}